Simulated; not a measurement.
{"formula": "Si2ON2", "space_group": "Cmc2_1", "property": "point defect", "of": {"defect": "Fe on Si's site"}, "method": {"name": "HSE06 supercell at one k-point, with the atoms relaxed from where r²SCAN left them after a search in PBEsol, and corrected for its size, with r²SCAN's changes of energy in a larger supercell of 160 atoms", "program": "VASP 6.6.1, with our DFT code for the band gap and the permittivities, and pydefect 0.10.1 for the correction", "known_error": "Twelve levels of V to Ni in five semiconductors, none an oxide or halide, lay 0.2 eV too near the valence band on average and up to 0.75; those tests had no larger supercell and no relaxation in the hybrid."}, "notes": ["Charges from +2 to −4 were calculated, in a supercell of 80 atoms whose images lie 10.5 Å apart. There, at one mean-value k-point, away from Γ, VASP relaxed 61 defect structures with PBEsol, and then, with r²SCAN, the best at each charge that the defect held. A relaxation stops, often at its first step in the second functional, once it is predicted to gain under 4 meV more in the first or 8 meV in the second, and that gain is counted. One that runs out of steps may have up to 50 meV left. The size correction (after Kumagai and Oba) uses a static permittivity of 5.3 to 6.4 by axis.", "Where Fe has a partly filled d or f shell, its levels are less sure, since its starting structures and spins are r²SCAN's, and a hybrid too can misplace such a shell.", "Only the nearest neighbours are listed, so longer bonds may be left out.", "The remaining notes are on the crystal's structure and ground state.", "The gap in r²SCAN is typically 20 to 30% too narrow, by our tests."], "caution": "Some of these results are doubtful; see the notes after them.", "values": {"host_band_gap_eV": 6.59, "stable_charges": [1, 0, -1, -2], "transition_levels": [{"charges": "+1/0", "above_valence_band_eV": 0.05, "below_conduction_band_eV": 6.54}, {"charges": "0/-1", "above_valence_band_eV": 1.05, "below_conduction_band_eV": 5.54}, {"charges": "-1/-2", "above_valence_band_eV": 4.63, "below_conduction_band_eV": 1.95}], "capture_of_a_carrier": {"charge_before": -2, "captures": "hole", "zero_phonon_line_eV": 4.63, "relaxation_energy_eV": 0.8, "mean_phonon_energy_meV": 106, "huang_rhys_factor": 7.5, "classical_barrier_to_nonradiative_capture_eV": 4.57, "emission_peak_if_radiative_eV": 3.83, "emission_width_at_300_K_eV": 0.7}}, "structure": {"cell": {"a": 8.885, "b": 5.501, "c": 4.856}, "sites": [["Si", "8b", 0.1768, 0.1506, 0], ["O", "4a", 0, 0.2108, 0.0513], ["N", "8b", 0.2183, 0.1241, 0.6552]], "relaxed_in": "r²SCAN", "starting_structure": "a measured one from the Crystallography Open Database"}, "ground_state": {"method": "r²SCAN", "program": "our DFT code", "energy_above_hull_meV_per_atom": 0, "magnetic_order": "none"}, "notes_on_the_results": {"notes": ["VASP then relaxed the perfect cell and seven of the defect's structures in HSE06, on the same lattice. The perfect cell's atoms moved by up to 0.03 Å, which gained 0.02 eV, and the defect's structures were given the same moves beforehand. The valence-band top is the perfect cell's highest level, moved by r²SCAN's step from its k-point to the true top. The gap of 6.59 eV is HSE06's by our DFT code on r²SCAN's structure, less the 0.02 eV by which relaxing narrowed it at the cell's k-point.", "With r²SCAN, VASP also relaxed the states that are stable or nearly so in a larger supercell, of 160 atoms whose images lie 13.2 Å apart, and corrected them likewise. That changed their energies by −0.10 eV at +2, −0.04 eV at +1, −0.01 eV at 0, −0.08 eV at −1 and −0.18 eV at −2. HSE06 wasn't run in that cell, and its energies at those charges are given the same changes. A still larger cell might move a level by up to as much again, either way.", "As the Fermi level rises through the gap, the defect's charge goes from +1 to 0, then −1, then −2. (+1/0) lies 0.05 eV above the valence-band top and 6.54 eV below the conduction-band bottom. (0/−1) lies 1.05 eV above the valence-band top and 5.54 eV below the conduction-band bottom. (−1/−2) lies 4.63 eV above the valence-band top and 1.95 eV below the conduction-band bottom.", "Counting from the valence-band top, the study from r²SCAN's energies, in HSE06's gap of 6.61 eV on r²SCAN's structure, has (+1/0) at 0.83 eV; (0/−1) at 1.73 eV; (−1/−2) at 4.99 eV.", "At a charge of −2, with four unpaired electrons and 95% of the atoms' spin on one Fe, it has 1 O at 1.87 Å and 3 N at 1.98 Å, where Si had 1 O at 1.62 Å and 3 N at 1.72 Å. At a charge of −1, with five unpaired electrons and 88% of the atoms' spin on one Fe, it has 1 O at 1.82 Å and 3 N at 1.90 Å, where Si had 1 O at 1.62 Å and 3 N at 1.72 Å. At a charge of 0, with four unpaired electrons and 89% of the atoms' spin on one Fe, it has 1 O at 1.77 Å and 3 N at 1.82 to 1.86 Å, where Si had 1 O at 1.62 Å and 3 N at 1.72 Å. At a charge of +1, with one unpaired electron and 74% of the atoms' spin on one Fe, it has 1 O at 1.68 Å and 3 N at 1.75 Å, where Si had 1 O at 1.62 Å and 3 N at 1.72 Å.", "The defect's own relaxation in HSE06 gained 0.03 eV at +2, 0.02 eV at +1, 0.01 eV at 0, 0.01 eV at −1, 0.01 eV at −2, 0.04 eV at −3 and 0.14 eV at −4.", "At a charge of −2 the defect can capture a hole from the valence-band top, which frees 4.63 eV. The atoms then move, by 1.5 amu^½ Å in mass-weighted distance, and give 0.80 eV to phonons, so the emission peaks at 3.83 eV. Of that relaxation, 0.30 eV is the correction for the cell's size, mostly for the ions' polarisation beyond it. The motion and its forces are only those within the cell. By the forces that set off that motion, the phonons' mean energy is 106 meV, and so the Huang–Rhys factor is 7.5. That makes the band 0.69 eV wide at half its height in the cold, and 0.70 eV at 300 K. The two states' parabolas cross 4.6 eV up, which is the classical barrier to capture without light. Any error in HSE06's gap passes into these energies. Stiff modes rule the phonons' mean energy, so the Huang–Rhys factor is a lower bound. This isn't the light of a transition within Fe's own d or f shells, which wasn't calculated. In our one test, HSE06 put the emission of C in GaN 0.6 eV too low.", "The level (+1/0) lies so near the valence-band top that the charge +1 may not be stable. HSE06 often makes so wide a gap too narrow, by a few tenths of an eV or, in the widest, by over 2 eV, so levels may lie further from one edge or both than is given, and one just inside the true gap may be missed."]}, "run_times": {"this_property": ["Our DFT code, r²SCAN single point (10 atoms, 72 k-points): 4 s on 4 vCPUs (AMD EPYC).", "Our DFT code, HSE06 single point with band energies (10 atoms, 60 k-points, bands at 2 k-points): 28 s on 16 vCPUs (AMD EPYC).", "Our DFT code, r²SCAN single point with band energies (10 atoms, 180 k-points, bands at 4 k-points): 5 s on 4 vCPUs (AMD EPYC).", "Our DFT code, r²SCAN DFPT Γ-point phonons, permittivity and Born charges with their ground state (10 atoms, 72 k-points, further k-points of its own for the field's response): 14 s on 16 vCPUs (AMD EPYC).", "pydefect, finite-size charge corrections, 68 runs: 1 to 3 s each on 4 vCPUs, summing to 2.6 min.", "Its runs, timed or not, include those on the perfect crystal, and the semilocal search for the defect's structures."]}}